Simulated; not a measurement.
{"formula": "As2O2Cl6", "space_group": "P2_1/c", "property": "orbital make-up of the electronic states", "method": {"name": "r²SCAN+rVV10, with Löwdin's projections of the states", "program": "our DFT code", "known_error": "In our tests on 61 crystals, our DFT code and VASP agreed within 0.05 eV on a centre and 1 point on a share nine times in ten, but another choice of orbitals often changes a share by 10 to 60% of itself, and typically moves a centre by 0.1 eV, or by 0.3 for an early metal's d and 0.7 for a metal's p."}, "notes": ["Our DFT code projects the states on free atoms' orbitals, made orthogonal by Löwdin's method, and our own script averages over energy, so counts and shares are approximate.", "A shell's centre is the mean energy of the middle 80% of its filled states, over all its element's atoms, and its marks are the means around their 10% and 90% points. Its count includes its share of the bonds, so a formally empty shell has one too.", "What a shell has below the lowest energy that is counted, as in the 2s bands of N, O and F, is left out, so its count can be short.", "Energies are from the valence-band top, and states are counted down to −12 eV, or −17 for As 4s. A shell may have gaps between its marks, so its centre is a mean and needn't be a level. Weight in a distant band can pull a mark far out, and the centre too.", "The shares of the highest filled and the lowest empty state are means over any states that are degenerate with them. Those within 0.3 eV can differ, since a flatter band nearby can outweigh that state.", "The rest of the states lies in shells that aren't named, such as most elements' outer s, or in no orbital, as between the atoms.", "The remaining notes are on the crystal's structure and ground state.", "In a crystal of molecules, the gap in r²SCAN+rVV10 was typically 35 to 45% narrower than by G₀W₀ in our tests."], "caution": "The crystal's structure or ground state is in some doubt; see the notes after the results.", "structure": {"cell": {"a": 8.041, "b": 6.065, "c": 10.181, "beta": 112.21}, "sites": [["As", "4e", 0.1602, 0.0597, 0.4884], ["O", "4e", 0.0211, 0.6925, 0.9938], ["Cl", "4e", 0.1552, 0.5407, 0.7866], ["Cl", "4e", 0.2963, 0.1242, 0.9901], ["Cl", "4e", 0.3819, 0.5724, 0.1625]], "relaxed_in": "r²SCAN+rVV10", "starting_structure": "a calculated one from the Materials Project"}, "values": {"filled_shells": {"As 4s": {"electrons_per_atom": 1.0, "centre_eV": -11.01, "lower_mark_eV": -15.9, "upper_mark_eV": -8.0}, "As 4p": {"electrons_per_atom": 1.4, "centre_eV": -4.65, "lower_mark_eV": -5.7, "upper_mark_eV": -2.8}, "O 2p": {"electrons_per_atom": 4.8, "centre_eV": -2.54, "lower_mark_eV": -6.2, "upper_mark_eV": -0.5}, "Cl 3p": {"electrons_per_atom": 5.2, "centre_eV": -1.48, "lower_mark_eV": -4.4, "upper_mark_eV": -0.1}}, "shares_within_0.3_eV_of_the_valence_band_top_percent": {"Cl 3p": 91, "O 2p": 8, "the rest": 1}, "shares_within_0.3_eV_of_the_conduction_band_bottom_percent": {"Cl 3p": 52, "As 4s": 33, "O 2p": 9, "As 4p": 1, "the rest": 5}, "shares_of_the_highest_filled_state_percent": {"Cl 3p": 98, "O 2p": 2}, "shares_of_the_lowest_empty_state_percent": {"Cl 3p": 50, "As 4s": 35, "O 2p": 8, "As 4p": 1, "the rest": 6}}, "ground_state": {"method": "r²SCAN+rVV10", "program": "our DFT code", "energy_above_hull_meV_per_atom": 0, "magnetic_order": "none"}, "notes_on_the_results": {"notes": ["The remaining notes are on the crystal's structure and ground state.", "Learned potentials relaxed some other structures of this formula and put them higher, and DFT didn't calculate them, so one may still be lower."]}, "run_times": {"this_property": ["Our DFT code, r²SCAN+rVV10 single point with density of states (20 atoms, 48 k-points, 432-point k-mesh for the density of states): 45 s on 16 vCPUs (AMD EPYC)."]}}